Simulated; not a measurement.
{"formula": "NaPbAs", "space_group": "P6_3mc", "property": "refractive index and optical absorption", "method": {"name": "r²SCAN with spin–orbit coupling, by independent particles, with the shift that would give HSE06's gap without the coupling, and without excitons, local fields or phonons", "program": "dft", "known_error": "In our tests it missed 15 measured gaps of compounds of Tl, Pb or Bi by 0.4 eV on average, mostly too low, and eight refractive indices were 4% too high."}, "notes": ["Each transition is smeared by 0.1 eV, which limits how well an onset is placed.", "The remaining notes are on the crystal's structure and ground state.", "Without spin–orbit coupling, the gap in r²SCAN+rVV10 of a compound of Pb, Bi or Po can be far wider than the real one, as it is in PbTe and Bi₂Te₃.", "With spin–orbit coupling a gap in r²SCAN+rVV10 is usually too narrow, so it needn't be nearer the real one than the gap without."], "caution": "Some of these results are doubtful; see the notes after them.", "structure": {"cell": {"a": 4.211, "c": 10.908}, "sites": [["Na", "2b", "1/3", "2/3", 0], ["Pb", "2a", 0, 0, 0.2185], ["As", "2b", "1/3", "2/3", 0.3477]], "relaxed_in": "r²SCAN+rVV10", "starting_structure": "a calculated one, made by putting other elements into a structure from the Materials Project or the Crystallography Open Database and relaxing it with the learned potential PET-OMat"}, "values": {"refractive_index_at_long_wavelengths": 3.76, "electronic_permittivity": 14.1, "refractive_index_at_589_nm": 4.18, "refractive_index_at_589_nm_by_polarisation": {"across c": 4.51, "along c": 3.44}, "birefringence_at_long_wavelengths": 0.445, "birefringence_at_589_nm": 1.07, "abbe_number": null, "onset_of_direct_absorption_at_1_per_μm_eV": 0.44, "onset_above_band_gap_eV": 0.35, "onset_of_direct_absorption_at_10_per_μm_eV": 1.54, "direct_absorption_at_589_nm_per_μm": 30, "efficiency_of_an_ideal_solar_cell_0.5_μm_thick_by_direct_absorption_percent": 0.1}, "ground_state": {"method": "r²SCAN+rVV10", "program": "dft", "energy_above_hull_meV_per_atom": 0, "magnetic_order": "none"}, "notes_on_the_results": {"notes": ["Every transition is moved up by 0.06 eV, which without the coupling would make the least direct gap 0.89 eV, as in HSE06. The coupling narrows r²SCAN's least direct gap by 0.45 eV, to 0.38 eV, which the shift makes 0.44 eV. It narrows r²SCAN's band gap by 0.17 eV, and the same change turns the 0.26 eV in HSE06 into 0.09 eV.", "The polarisations' onsets lie close together: their spread, from where one reaches 1 per μm to where all do, is 0.01 eV.", "Up to 7 eV, the mean ε₂, smoothed by 0.1 eV, has peaks of 2.3 at 0.6 eV and 17 at 2.6 eV.", "Light of 589 nm lies above the direct gap, so the index there is the real part of a complex one, which we haven't tested and which can change fast with the wavelength. The mean index doesn't rise from 656 nm to 486, where it is 4.36 and 3.93, so it has no Abbe number.", "Sunlight (AM1.5G) offers 69.0 mA/cm² above the band gap of 0.09 eV, of which a film 500 nm thick on a mirror, with no reflection at its front, absorbs 63.9 by direct transitions. With only the radiative loss of a perfect absorber with that gap, a film's efficiency would be 0.1%.", "Without the coupling, by the same functional and shift, absorption would reach 1 per μm at 0.89 eV, which is 0.63 eV above its band gap of 0.26 eV; at 589 nm the absorption would be 25 per μm and the index 4.71; a film's efficiency would be 2.3%.", "The coupling could be strong enough here to have inverted the bands, which this crystal's symmetry wouldn't show. If it has, this isn't an ordinary insulator's spectrum.", "The onsets share the error of HSE06's gap. In our tests on 27 semiconductors to which it gave under 1 eV, HSE06 missed the measured gap by 0.2 eV on average."]}, "run_times": {"this_property": ["r²SCAN single point, 2 runs (6 atoms): 10 s (108 k-points) and 13 s (324 k-points) on 4 vCPUs (Intel Xeon).", "r²SCAN single point with band energies, 4 runs (6 atoms, 192 k-points): from 13 s (bands at 30 k-points) to 19 s (bands at 89 k-points) on 4 vCPUs (Intel Xeon), summing to 61 s.", "HSE06 single point with band energies, 3 runs (6 atoms, 147 k-points): from 47 s (bands at 4 k-points) to 99 s (bands at 13 k-points) on 16 vCPUs (Intel Xeon), summing to 3.6 min.", "r²SCAN+SOC single point with band energies (6 atoms, 147 k-points, with a search for the band edges over many further k-points): 19 s on 16 vCPUs (Intel Xeon).", "r²SCAN+SOC ground state and band symmetries (6 atoms, 144 k-points): 33 s on 16 vCPUs (Intel Xeon).", "r²SCAN+SOC single point with independent-particle optics (6 atoms, 192 k-points, 24,000-point k-mesh for the optics, 138 bands): 13 min on 16 vCPUs (Intel Xeon).", "r²SCAN single point with independent-particle optics (6 atoms, 192 k-points, 24,000-point k-mesh for the optics, 69 bands): 81 s on 16 vCPUs (Intel Xeon).", "r²SCAN single point with independent-particle optics (6 atoms, 324 k-points, 69 bands, k·p interpolation between the k-points): 53 s on 4 vCPUs (Intel Xeon).", "Together these used 5.1 vCPU-hours."]}}